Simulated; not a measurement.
{"formula": "MgFe2PdO6", "space_group": "R3", "property": "lattice thermal conductivity", "of": {"temperature_K": 300}, "method": {"name": "the phonons' Boltzmann equation with three-phonon, four-phonon and isotope scattering but none by spins, and wave-like tunnelling between branches, on forces from r²SCAN+U", "program": "The DFT code, phono3py 4.13 and FourPhonon 1.3, with our own scripts for the force constants", "known_error": "In our test of r²SCAN near 300 K on 44 crystals that are bonded in three dimensions, it lay typically 13% above single crystals' measured values and 50% above polycrystals', and one in ten was off by a factor of 2. None of those was a metal or a magnet, or held hydrogen."}, "notes": ["The conductivity is a mean over directions, for the perfect lattice as it is at 0 K, whether or not that survives to this temperature.", "The force constants were fitted to the forces in 70 randomly displaced supercells, with Born charges found by perturbation theory with PBEsol+U, on the crystal as relaxed in that, with a U of 3.5 eV on Fe.", "The forces are those of the antiferromagnetic state that was calculated, at 0 K. Heat that the spins carry is left out, and so is their scattering of phonons. That scattering would lower the lattice's part, above all where the spins are disordered. In our test at 300 K, MnF₂, MnO and MnTe, and NiO and Fe₂O₃ with a U, came out at 0.7 to 1.4 times their measured conductivities, but Cr₂O₃ at 3.4 times.", "The strongest bonds set the cubic forces' share, which says little of a loosely held atom.", "The carriers' medians are weighted by the heat that each mode carries, and that of the free path needn't be the product of the other two. These medians follow whichever modes still carry the heat, so more scattering can raise them.", "Branches are counted from the lowest at each wavevector.", "The phonons' mesh has 1,089 wavevectors, and a listed mode's share of the heat is that of all its equivalent wavevectors together. The modes nearest Γ also stand for the longer waves that the mesh misses, so their shares, and those of the lowest frequencies, depend on the mesh.", "Tunnelling between branches is in the conductivity, and is left out of the shares of the heat and of the medians.", "The crystal is taken as perfectly ordered, and any mixing of its elements on one kind of site, as in a solid solution, would usually lower the conductivity, and greatly if their masses differ widely.", "An element's sites are numbered in the order in which the structure lists them.", "The heat capacity and the diffusivity too are the vibrations' alone.", "Wavevectors q are in the reciprocal axes of the conventional cell.", "The remaining notes are on the crystal's structure and ground state.", "In our tests on oxides, the gap in r²SCAN with a U missed measured ones by 0.5 eV on average, and was about as often too wide as too narrow.", "r²SCAN+U can choose the wrong magnetic order, or give one to a crystal that really has none."], "values": {"conductivity_W_per_m_K": 14, "conductivity_by_axis_W_per_m_K": {"a": 13, "b": 13, "c": 15}, "isotopically_pure_conductivity_W_per_m_K": 14, "conductivity_in_100_nm_grains_W_per_m_K": 7.5, "conductivity_by_axis_within_one_100_nm_grain_W_per_m_K": {"a": 7.1, "b": 7.1, "c": 8.3}, "frequency_below_which_heat_is_carried_in_100_nm_grains_cm-1": {"50%": 110, "90%": 219}, "percent_of_heat_by_the_lowest_three_branches_in_100_nm_grains": 82, "lattice_thermal_diffusivity_mm2_per_s": 4.6, "isochoric_heat_capacity_MJ_per_m3_K": 3.02, "heat_carriers": {"median_free_path_nm": 68, "median_speed_km_per_s": 3.9, "median_lifetime_ps": 16, "percent_of_heat_capacity_that_carries_half_the_heat": 0.61}, "frequency_below_which_heat_is_carried_cm-1": {"50%": 80, "90%": 165}, "percent_of_heat_by_frequency_cm-1": {"0 to 50": 18, "50 to 75": 25, "75 to 100": 18, "100 to 125": 16, "125 to 150": 10, "150 to 175": 4, "175 to 200": 2, "200 to 225": 2, "225 to 250": 2, "over 250": 3}, "percent_of_heat_by_branch": {"1": 28, "2": 29, "3": 34, "4": 2, "5": 1, "6": 2, "7 to 30": 5}, "modes_that_carry_the_most_heat": [{"branch": 3, "at": "q = (1/11, 0, 0)", "equivalent_wavevectors": 6, "frequency_cm-1": 53, "speed_km_per_s": 7.6, "lifetime_ps": 67, "percent_of_heat": 10.2}, {"branch": 3, "at": "q = (0, 0, 1/3)", "equivalent_wavevectors": 2, "frequency_cm-1": 58, "speed_km_per_s": 7.1, "lifetime_ps": 81, "percent_of_heat": 4.9}, {"branch": 1, "at": "q = (1/11, 0, 1/3)", "equivalent_wavevectors": 6, "frequency_cm-1": 41, "speed_km_per_s": 3.9, "lifetime_ps": 83, "percent_of_heat": 3.4}, {"branch": 1, "at": "q = (0, 1/11, 1/3)", "equivalent_wavevectors": 6, "frequency_cm-1": 41, "speed_km_per_s": 3.9, "lifetime_ps": 80, "percent_of_heat": 3.2}, {"branch": 1, "at": "q = (1/11, 0, 0)", "equivalent_wavevectors": 6, "frequency_cm-1": 26, "speed_km_per_s": 3.8, "lifetime_ps": 80, "percent_of_heat": 3.1}, {"branch": 2, "at": "q = (1/11, 0, 0)", "equivalent_wavevectors": 6, "frequency_cm-1": 30, "speed_km_per_s": 4.3, "lifetime_ps": 53, "percent_of_heat": 2.6}, {"branch": 3, "at": "q = (1/11, 0, 1/3)", "equivalent_wavevectors": 6, "frequency_cm-1": 80, "speed_km_per_s": 7.3, "lifetime_ps": 18, "percent_of_heat": 2.5}, {"branch": 3, "at": "q = (1/11, 1/11, 0)", "equivalent_wavevectors": 6, "frequency_cm-1": 91, "speed_km_per_s": 7.3, "lifetime_ps": 20, "percent_of_heat": 2.3}], "heat_capacity_weighted_anharmonic_linewidth_percent_of_frequency": 1.3, "cubic_forces_at_classical_thermal_displacements_percent_of_harmonic": 15, "four_phonon_percent_of_heat_carrying_phonons_scattering": 3, "tunnelling_percent_of_conductivity": 2}, "structure": {"cell": {"a": 5.089, "c": 13.796}, "sites": [["Mg", "3a", 0, 0, 0], ["Fe", "3a", 0, 0, 0.2067], ["Fe", "3a", 0, 0, 0.493], ["Pd", "3a", 0, 0, 0.6968], ["O", "9b", 0.03, 0.3561, 0.7712], ["O", "9b", 0.0375, 0.6759, 0.2694]], "relaxed_in": "r²SCAN+U (U = 2.5 eV on Fe)", "starting_structure": "a calculated one, made by putting other elements into a structure from the Materials Project or the Crystallography Open Database and relaxing it with the learned potential PET-OMat"}, "ground_state": {"method": "r²SCAN+U", "program": "dft", "energy_above_hull_meV_per_atom": 34, "magnetic_order": "antiferromagnetic"}, "notes_on_the_results": {"notes": ["The conductivity would be 3% higher without four-phonon scattering, and unchanged in the relaxation-time approximation.", "Our own correction for the longest sound waves, which phono3py's mesh samples poorly, gives 15% of the conductivity.", "The grains' walls are taken to scatter every phonon. The conductivity in grains includes 0.28 W/(m K) of tunnelling, which was calculated again with the walls' scattering added to the modes' widths. The values by axis within one grain include tunnelling.", "By the fitted force constants, the lowest optical mode at Γ is 187 cm⁻¹, moving the atoms mostly along c, with 88% of its kinetic energy on Fe (50% on Fe1 and 38% on Fe2); and the lowest mode of the waves that double the cell, at q = (1/2, 0, 1/2), is 131 cm⁻¹, with 53% of its kinetic energy on Fe (36% on Fe2 and 16% on Fe1), 30% on Pd and 17% on O. A mode can be low because its atoms are heavy, so these shares needn't show which atom is held most loosely.", "A separate calculation of its harmonic spectrum, by frozen waves, found no imaginary mode at its own wavevectors."]}, "run_times": {"this_property": ["Drawing of randomly displaced supercells: 3 s on 4 vCPUs (AMD EPYC).", "r²SCAN+U single point, 74 runs (spin-polarised): from 15 s (60 atoms, 2×2×2 k-mesh) to 1.7 min (100 atoms, 18 k-points) on 16 vCPUs (AMD EPYC), summing to 49 min.", "PBEsol+U single point (20 atoms, 49 k-points, spin-polarised): 9 s on 4 vCPUs (AMD EPYC).", "PBEsol+U single point (20 atoms, 242 k-points, spin-polarised): 12 s on 16 vCPUs (AMD EPYC).", "PBEsol+U relaxation (20 atoms, 49 k-points, spin-polarised, 5 steps): 12 s on 16 vCPUs (AMD EPYC).", "PBEsol+U single point with band energies, 3 runs (20 atoms, 242 k-points, spin-polarised): from 14 s (bands at 15 k-points) to 20 s (bands at 48 k-points) on 16 vCPUs (AMD EPYC), summing to 53 s.", "PBEsol+U DFPT permittivity and Born charges with their ground state (20 atoms, 108 k-points, further k-points of its own for the field's response, spin-polarised): 61 s on 16 vCPUs (AMD EPYC).", "phono3py and FourPhonon, phonon Boltzmann transport with three-phonon scattering and randomly sampled four-phonon processes, after a fit of force constants to given forces (10 atoms, 1,089 three-phonon q-points): 4.5 min on 16 vCPUs (AMD EPYC).", "Together these used 15 vCPU-hours."]}}